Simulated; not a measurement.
{"formula": "Cs2URu3O12", "space_group": "R-3m", "property": "Bader charges", "method": {"name": "r²SCAN, with Bader's analysis of the density", "program": "our DFT code", "known_error": "In our tests on over 100 crystals, our DFT code's and VASP's mean charges of an element differed by 0.01 e in the median, and by about 0.3 e at most, in perchlorates, where our DFT code's match a calculation with all the electrons."}, "notes": ["Sites are numbered by element in the order of the structure's list, and are given only where an element's atoms differ by 0.05 e or more.", "A Bader charge is not an oxidation state: in a salt it's usually smaller, and in an alloy it also counts how the atoms share the space.", "Our own script averages the atoms' charges, and gives any maximum of the density on a bond between two like atoms of a non-metal or metalloid to those atoms.", "Electrons between the atoms, as in an electride, count as an atom's unless the density has a maximum there.", "The values leave out spin–orbit coupling.", "The remaining notes are on the crystal's structure and ground state.", "A non-collinear magnetic order, of which none was calculated, may be lower.", "Without a U, r²SCAN can turn an insulating oxide or halide with moments into a metal.", "The magnetic orders were compared without spin–orbit coupling, which is strong on Ru, and can change which is lowest.", "r²SCAN can give a metal moments that are too large, or that the real one lacks, and can choose the wrong order."], "caution": "The crystal's structure or ground state is in some doubt; see the notes after the results.", "structure": {"cell": {"a": 7.187, "c": 18.718}, "sites": [["Cs", "6c", 0, 0, 0.3838], ["U", "3a", 0, 0, 0], ["Ru", "9d", 0.5, 0, 0.5], ["O", "18h", 0.1262, 0.8738, 0.1806], ["O", "18h", 0.1351, 0.8649, 0.9355]], "relaxed_in": "r²SCAN", "starting_structure": "a calculated one from the Alexandria database"}, "values": {"mean_charges_e": {"Cs": 0.92, "U": 3.0, "Ru": 2.23, "O": -0.96}, "charges_of_unlike_sites_e": {"O1": -0.9, "O2": -1.02}, "mean_basin_volumes_Å3": {"Cs": 35.8, "U": 14.2, "Ru": 9.6, "O": 13.7}}, "ground_state": {"method": "r²SCAN", "program": "our DFT code", "energy_above_hull_meV_per_atom": 0, "magnetic_order": "antiferromagnetic"}, "notes_on_the_results": {"notes": ["The remaining notes are on the crystal's structure and ground state.", "In its magnetic order, a distortion strains the crystal by up to 0.3% and shifts atoms by up to 0.05 Å, which is averaged out in the structure that is given."]}, "run_times": {"this_property": ["Our DFT code, r²SCAN single point with Bader charges (36 atoms, 192 k-points, spin-polarised): 3.5 min on 16 vCPUs (Intel Xeon)."]}}